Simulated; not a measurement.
{"formula": "Al7Te10", "space_group": "R32", "property": "spin–orbit splittings at the band edges", "method": {"name": "r²SCAN with spin–orbit coupling", "program": "dft", "known_error": "In our tests on 11 semiconductors with no atom heavier than tellurium, r²SCAN's split-off energies were typically 5% under the measured ones (in Carrier and Wei, arXiv:cond-mat/0403409), while its gaps are usually too narrow, and its spin splittings have had only one test against measurement (Sakano et al., arXiv:1205.3005)."}, "notes": ["The bands, and so the gap, were made self-consistent with spin–orbit coupling, with no atom moved.", "Coordinates of k are in the reciprocal axes of the conventional cell.", "The remaining notes are on the crystal's structure and ground state.", "The gap in r²SCAN+rVV10 is typically 20 to 30% too narrow, by our tests."], "values": {"r²SCAN_gap_without_the_coupling_eV": 1.76, "r²SCAN_gap_with_the_coupling_eV": 1.68, "valence_top_at": "near k = (0.33, 0.08, 0)", "conduction_bottom_at": "near k = (0, 0, 0.75)", "valence_spin_splitting_meV": 39, "conduction_spin_splitting_meV": 33}, "structure": {"cell": {"a": 14.497, "c": 18.019}, "sites": [["Al", "6c", 0, 0, 0.0717], ["Al", "18f", 0.0048, 0.5905, 0.7487], ["Al", "18f", 0.0783, 0.8847, 0.2698], ["Te", "6c", 0, 0, 0.3294], ["Te", "9d", 0.4152, 0, 0], ["Te", "9e", 0.8255, 0, 0.5], ["Te", "18f", 0.0319, 0.5647, 0.3938], ["Te", "18f", 0.0574, 0.1919, 0.1289]], "relaxed_in": "r²SCAN+rVV10", "starting_structure": "a calculated one from the Materials Project"}, "ground_state": {"method": "r²SCAN+rVV10", "program": "dft", "energy_above_hull_meV_per_atom": 0, "magnetic_order": "none"}, "notes_on_the_results": {"notes": ["Without the coupling, neither edge is a threefold level that lies clear of the other bands, so no split-off energy is given.", "Spins at the valence edge: the band's two branches lie 39 meV apart. The edge lies 0.189 Å⁻¹ from the zone-boundary point k = (0.5, 0, 0.5), where time reversal makes them meet, and 47 meV higher than the band there. That is more than the splitting, so the edge has been moved by something else, and no linear coefficient describes it. Close to that point the band's branches part by 2αk, with α of 0.37 eV Å along [2 1 −3] and 0.08 across it, which doesn't count as the edge's.", "Spins at the conduction edge: the band's two branches lie 33 meV apart, with their spins along [0 0 1]. The edge is a valley away from the k-points at which time reversal makes them meet, so it has no linear coefficient. Of such points the band comes nearest to the edge at the zone-boundary point k = (0.5, 0, 0.5), 64 meV higher, near which its branches part by 2αk, with α of 0.57 eV Å along [2 1 −1] and next to nothing across it."]}, "run_times": {"this_property": ["r²SCAN single point, 2 runs (34 atoms): 16 s (3×3×3 k-mesh) and 20 s (50 k-points) on 16 vCPUs (AMD EPYC).", "r²SCAN single point with band energies, 3 runs (34 atoms, 3×3×3 k-mesh): from 41 s (bands at 26 k-points) to 87 s (bands at 64 k-points) on 16 vCPUs (AMD EPYC), summing to 3.0 min.", "r²SCAN+SOC single point with band energies (34 atoms, 3×3×3 k-mesh, with a search for the band edges over many further k-points): 4.0 min on 16 vCPUs (AMD EPYC).", "Together these used 2.0 vCPU-hours."]}}